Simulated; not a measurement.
{"formula": "Ba2CoRhGa6", "space_group": "R-3m", "property": "electric field gradients and quadrupole couplings", "method": {"name": "r²SCAN", "program": "dft", "known_error": "In our tests on 74 crystals, none a known magnet or with a U, 83 quadrupole couplings lay typically 10% from the measured ones, but small ones can be far off, and in four salts with nearly degenerate d orbitals Fe's Mössbauer splittings were mostly 1.6 to 3 times too large."}, "notes": ["The gradients are for atoms at rest. Vzz is the tensor's principal value of largest size. A coupling is the size of eQVzz/h, for the isotope's tabulated quadrupole moment Q (Stone, IAEA, INDC(NDS)-0833, 2021).", "The gradients are those of the magnetic state, whose order, uneven filling of the orbitals or slight distortion can give a site a gradient or an asymmetry that the structure's symmetry forbids. Where it makes a site's atoms differ, the largest is given. An NQR line leaves out the hyperfine field of that order, which would split it.", "The remaining notes are on the crystal's structure and ground state.", "r²SCAN puts the magnetic metals Cr, Fe and Co too low in energy beside many of their compounds, so one that has been made can seem unstable, most of all where that element is among its competing phases.", "r²SCAN can give a metal moments that are too large, or that the real one lacks, and can choose the wrong order."], "caution": "Some of these results are doubtful; see the notes after them.", "values": {"sites": {"Ba": {"Vzz_1e21_V_per_m2": -4.68, "asymmetry": 0.0, "isotope": "137Ba", "quadrupole_coupling_size_MHz": 26.7, "highest_NQR_line_MHz": 13.4}, "Co": {"Vzz_1e21_V_per_m2": -2.32, "asymmetry": 0.14, "isotope": "59Co", "quadrupole_coupling_size_MHz": 23.6, "highest_NQR_line_MHz": 5.04}, "Rh": {"Vzz_1e21_V_per_m2": 4.71, "asymmetry": 0.03}, "Ga": {"Vzz_1e21_V_per_m2": -11.5, "asymmetry": 0.23, "isotope": "69Ga", "quadrupole_coupling_size_MHz": 47.8, "highest_NQR_line_MHz": 24.1}}}, "structure": {"cell": {"a": 6.459, "c": 17.547}, "sites": [["Ba", "6c", 0, 0, 0.2108], ["Co", "3a", 0, 0, 0], ["Rh", "3b", 0, 0, 0.5], ["Ga", "18h", 0.1429, 0.8571, 0.6107]], "relaxed_in": "r²SCAN", "starting_structure": "a calculated one from the Alexandria database"}, "ground_state": {"method": "r²SCAN", "program": "dft", "energy_above_hull_meV_per_atom": 33, "magnetic_order": "antiferromagnetic"}, "notes_on_the_results": {"notes": ["By Löwdin's projections, Ga's p orbital along the axis of Vzz holds 0.79 electrons, and the two across it 0.64 each on average. These counts move charge from anions to cations, so they compare only between sites with like neighbours, and to about 0.03 electron. In our tests an imbalance of under 0.2 electron followed the gradient poorly.", "At Ba, Co and Rh, a coarser mesh of k-points may change the gradient by up to a quarter, or by 0.04 × 10²¹ V/m² where it is small."]}, "run_times": {"this_property": ["r²SCAN single point with electric field gradients, 4 runs (20 atoms, spin-polarised): from 71 s (210 k-points) to 3.4 min (432 k-points) on 16 vCPUs (AMD EPYC), summing to 8.7 min.", "r²SCAN single point, 2 runs (20 atoms, 216 k-points, spin-polarised): 69 to 78 s each on 16 vCPUs (AMD EPYC).", "Together these used 3.0 vCPU-hours."]}}